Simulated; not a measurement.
{"formula": "Li2TiIr2ZnGa2", "space_group": "P-4m2", "property": "relaxed structure and formation energy", "method": {"name": "r²SCAN", "program": "dft", "known_error": "On alloys and other crystals with few anions or none in our tests, it missed measured formation enthalpies by 0.05 eV per atom and volumes by 1.5% on average. Its competing phases and elements may have used any of our builds. Put on one zero, their energies agreed within 0.13 meV per atom in nine of ten, but about one magnetic run in fifty ended in another state."}, "notes": ["A learned potential took the relaxation's first steps, and DFT finished it. No distortion of lower symmetry was looked for, except any that an order of spins or orbitals brings, so the crystal may be unstable against one.", "The values with spin–orbit coupling rest on a further run, with no atom moved. All the others leave it out.", "The hull is built from a list of measured and predicted phases of these elements, in the same method. Most of those were relaxed by a learned potential and then loosely by DFT, which in a few left the potential's cell as it was.", "In our tests the cohesive energies of 22 transition metals missed by 0.4 eV per atom on average, and a compound carries its elements' errors in proportion.", "The states at the Fermi level are averaged over about 0.1 eV.", "A label such as Ga1 counts that element's sites, in the structure's order.", "Our list of phases has no other structure of this formula, so none was compared."], "values": {"formation_energy_eV_per_atom": -0.607, "energy_above_hull_meV_per_atom": 4, "cohesive_energy_eV_per_atom": 4.26, "band_gap_eV": 0.0, "states_at_fermi_level_per_eV_per_atom": 0.51, "unenhanced_sommerfeld_coefficient_mJ_per_K2_per_mol_of_atoms": 1.19, "density_g_per_cm3": 9.81, "volume_Å3_per_atom": 13.78, "magnetic_order": "none", "formation_energy_with_spin_orbit_eV_per_atom": -0.598, "band_gap_with_spin_orbit_eV": 0.0, "states_at_fermi_level_with_spin_orbit_per_eV_per_atom": 0.51, "dimensions_of_bonding": 3, "is_polar": false, "nearest_neighbours_Å": {"Li–Ga": 2.54, "Li–Zn": 2.54, "Ir–Ga": 2.59, "Ti–Ir": 2.59}, "neighbours": {"Li": "2 Zn at 2.54 Å, 4 Ga (2 at 2.54 and 2 at 2.69 Å), 2 Ti at 2.69 Å and 5 Ir (1 at 2.96 and 4 at 3.02 Å)", "Ti": "4 Ir at 2.59 Å, 4 Li at 2.69 Å and 6 Ga (4 at 3.01 and 2 at 3.04 Å)", "Ir": "2 Ti at 2.59 Å, 4 Ga (2 at 2.59 and 2 at 2.64 Å), 2 Zn at 2.64 Å and 5 Li (1 at 2.96 and 4 at 3.02 Å)", "Zn": "4 Li at 2.54 Å, 4 Ir at 2.64 Å and 6 Ga (4 at 3.01 and 2 at 3.04 Å)", "Ga1": "4 Ir at 2.59 Å, 4 Li at 2.69 Å, 4 Ti at 3.01 Å and 2 Zn at 3.04 Å", "Ga2": "4 Li at 2.54 Å, 4 Ir at 2.64 Å, 4 Zn at 3.01 Å and 2 Ti at 3.04 Å"}, "lowest_mixture_of_other_formulas": [{"formula": "Li2IrGa2", "space_group": "R-3m", "share_of_atoms": 0.312, "formation_energy_eV_per_atom": -0.531, "structure_is_by_analogy": true}, {"formula": "Li2ZnGa", "space_group": "F-43m", "share_of_atoms": 0.25, "formation_energy_eV_per_atom": -0.331, "structure_is_by_analogy": true}, {"formula": "TiIr2Zn", "space_group": "Fm-3m", "share_of_atoms": 0.25, "formation_energy_eV_per_atom": -0.801, "structure_is_from": "the Materials Project"}, {"formula": "TiIrGa", "space_group": "P-62m", "share_of_atoms": 0.188, "formation_energy_eV_per_atom": -0.865, "structure_is_from": "Alexandria"}], "energy_above_that_mixture_meV_per_atom": 4}, "structure": {"cell": {"a": 4.26, "c": 6.075}, "sites": [["Li", "2g", 0, 0.5, 0.2712], ["Ti", "1a", 0, 0, 0], ["Ir", "2g", 0, 0.5, 0.7578], ["Zn", "1c", 0.5, 0.5, 0.5], ["Ga", "1b", 0.5, 0.5, 0], ["Ga", "1d", 0, 0, 0.5]], "relaxed_in": "r²SCAN", "before_relaxation": {"source": "a calculated one from the Open Quantum Materials Database", "space_group": "P-4m2", "cell": {"a": 4.294, "c": 6.062}, "sites": [["Li", "2g", 0, 0.5, 0.2661], ["Ti", "1a", 0, 0, 0], ["Ir", "2g", 0, 0.5, 0.7576], ["Zn", "1c", 0.5, 0.5, 0.5], ["Ga", "1b", 0.5, 0.5, 0], ["Ga", "1d", 0, 0, 0.5]]}}, "notes_on_the_results": {"notes": ["The formation energy is relative to bcc Li, ω-Ti (lower in r²SCAN than its usual form), fcc Ir, hcp Zn and α-Ga.", "No lower state came from starting with parallel or opposed spins."]}, "run_times": {"relaxation_and_ground_state": ["The learned potential PET-MAD, first guess at the structure, which DFT may not use (8 atoms): 13 s on 4 vCPUs (AMD EPYC).", "r²SCAN single point, 11 runs: from 7 s (8 atoms, 256 k-points, light settings) to 77 s (16 atoms, 128 k-points, spin-polarised, light settings) on 4 vCPUs (Intel Xeon), summing to 5.5 min.", "r²SCAN relaxation (8 atoms, 360 k-points, 6 steps): 29 s on 4 vCPUs (Intel Xeon).", "r²SCAN single point with band energies (8 atoms, 392 k-points, bands at 193 k-points): 35 s on 4 vCPUs (Intel Xeon).", "r²SCAN single point with density of states (8 atoms, 245 k-points, 1,960-point k-mesh for the density of states): 19 s on 4 vCPUs (Intel Xeon).", "r²SCAN+SOC single point with density of states (8 atoms, 245 k-points, 1,960-point k-mesh for the density of states): 24 s on 16 vCPUs (Intel Xeon).", "Together these used 35 vCPU-minutes."]}}